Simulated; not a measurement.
{"formula": "K3MgH5", "space_group": "I4/mcm", "property": "electric field gradients and quadrupole couplings", "method": {"name": "r²SCAN", "program": "dft", "known_error": "In our tests on 74 crystals, 83 quadrupole couplings of various elements lay typically 10% from the measured ones, and within 25% four times in five, though small ones can be far off."}, "notes": ["The gradients are for atoms at rest. Vzz is the tensor's principal value of largest size. A coupling is the size of eQVzz/h, for the isotope's tabulated quadrupole moment Q (Stone, IAEA, INDC(NDS)-0833, 2021). A site's number counts its element's sites in the structure's order.", "Our tests had no ²H.", "The remaining notes are on the crystal's structure and ground state.", "The gap in r²SCAN is typically 20 to 30% too narrow, by our tests."], "values": {"sites": {"K1": {"Vzz_1e21_V_per_m2": -1.15, "asymmetry": 0.0, "isotope": "39K", "quadrupole_coupling_size_MHz": 1.68, "highest_NQR_line_MHz": 0.84}, "K2": {"Vzz_1e21_V_per_m2": -2.01, "asymmetry": 0.24, "isotope": "39K", "quadrupole_coupling_size_MHz": 2.93, "highest_NQR_line_MHz": 1.48}, "Mg": {"Vzz_1e21_V_per_m2": -0.82, "asymmetry": 0.0, "Vzz_axis": "along c", "isotope": "25Mg", "quadrupole_coupling_size_MHz": 3.93, "highest_NQR_line_MHz": 1.18}, "H1": {"Vzz_1e21_V_per_m2": -0.055, "asymmetry": 0.0, "isotope": "2H", "quadrupole_coupling_size_MHz": 0.0038, "highest_NQR_line_MHz": 0.0028}, "H2": {"Vzz_1e21_V_per_m2": 0.5, "asymmetry": 0.02, "isotope": "2H", "quadrupole_coupling_size_MHz": 0.034, "highest_NQR_line_MHz": 0.026}}}, "structure": {"cell": {"a": 7.49, "c": 11.918}, "sites": [["K", "4a", 0, 0, 0.25], ["K", "8h", 0.1799, 0.6799, 0], ["Mg", "4b", 0, 0.5, 0.25], ["H", "4c", 0, 0, 0], ["H", "16l", 0.1359, 0.6359, 0.3455]], "relaxed_in": "r²SCAN", "starting_structure": "a calculated one from the Alexandria database"}, "ground_state": {"method": "r²SCAN", "program": "dft", "energy_above_hull_meV_per_atom": 40, "magnetic_order": "none"}, "run_times": {"this_property": ["r²SCAN single point with electric field gradients (18 atoms, 5×5×5 k-mesh): 13 s on 4 vCPUs (Intel Xeon)."]}}